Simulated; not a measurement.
{"formula": "LaRu2P", "space_group": "Cmcm", "property": "magnetic moments under pressure", "method": {"name": "r²SCAN, from cells of slightly less and more volume with the shape and atoms relaxed, at 0 K", "program": "dft", "known_error": "In our tests of r²SCAN on three strongly magnetic metals, the net moment's fall with pressure was within 12% of the measured one in two of them, but three times too small in YFe₂, and in 29 crystals whose d ln m/d ln V was 1 or more, another meta-GGA found no magnetic order in half, and typically differed by a factor of two in the rest."}, "caution": "The crystal's structure or ground state is in some doubt; see the notes after the results.", "structure": {"cell": {"a": 4.175, "b": 17.183, "c": 4.069}, "sites": [["La", "4c", 0, 0.0999, 0.25], ["Ru", "4c", 0, 0.4602, 0.25], ["Ru", "4c", 0, 0.7506, 0.25], ["P", "4c", 0, 0.3185, 0.25]], "relaxed_in": "r²SCAN", "starting_structure": "a calculated one from the Alexandria database"}, "values": {"log_moment_slope_with_log_volume": 6.32, "hydrostatic_bulk_modulus_GPa": 149}, "ground_state": {"method": "r²SCAN", "program": "dft", "energy_above_hull_meV_per_atom": 85, "magnetic_order": "antiferromagnetic", "kind_of_order_is_decided_in_this_method": false}, "notes_on_the_results": {"notes": ["With 2% less and more volume (steps of 0.02 in ln V), and the shape and atoms relaxed, in the same magnetic order, the pressure changes by +3.11 and −2.84 GPa, which is a bulk modulus of 149 GPa. Each 1% of volume changes a by 0.40%, b by 0.32% and c by 0.28%.", "The integral of the spin density's size, which is 0.11 μB per atom, changes by −14.61% when squeezed and by +10.66% when stretched, so d ln m/d ln V is 6.32.", "The remaining notes are on the crystal's structure and ground state.", "The magnetic order is undecided, since the lowest states are too close to rank with confidence. DFT often gives a metal weak moments that the real one lacks, so this one's may not be real.", "The ground state leaves out spin–orbit coupling, which is strong on Ru, and can change or remove the moments, and with them the order and any gap."]}, "run_times": {"this_property": ["r²SCAN relaxation in a fixed cell, 8 runs (16 atoms, 288 k-points, spin-polarised): from 36 s to 60 s (both of those: 4 steps) on 16 vCPUs, summing to 6.3 min."]}}